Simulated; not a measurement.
{"formula": "Mg2NbN3", "space_group": "C2/c", "property": "point defect", "of": {"defect": "Ti on Nb's site"}, "method": {"name": "r²SCAN supercell at one k-point, searched from several starting structures in PBEsol, relaxed in VASP, given its energies by single points in our DFT code, corrected for its size, and set against HSE06's band edges", "program": "VASP 6.6.1 for the supercells' structures, with our DFT code for their energies, our DFT code for the band edges and the permittivity, and pydefect 0.10.1 for the correction", "known_error": "Twenty-four acceptors' levels were 0.26 eV from measured ones on average, and mostly too deep, and localised holes were up to 0.8 eV too deep; formation energies were 0.5 eV off for Schottky and Frenkel pairs, nearly all in halides, and a like calculation of neutral oxygen vacancies was 0.8 eV off. All those tests but the oxygen vacancies' had VASP's energies for the supercells, and not our DFT code's. The cells weren't relaxed again in our DFT code, which would usually change the energies only slightly."}, "notes": ["Charges from +3 to −1 were calculated, in a supercell of 72 atoms whose images lie 9.5 Å apart. There, at one mean-value k-point, away from Γ, VASP relaxed 15 defect structures with PBEsol, and then, with r²SCAN, the best at each charge that the defect held. A relaxation stops, often at its first step in the second functional, once it is predicted to gain under 4 meV more in the first or 8 meV in the second, and that gain is counted. One that runs out of steps may have up to 50 meV left. The size correction (after Kumagai and Oba) uses a static permittivity of 11 to 76 by axis.", "Where Ti has a partly filled d or f shell, its levels are less sure, since r²SCAN misplaces such a shell.", "Only the nearest neighbours are listed, so longer bonds may be left out.", "The remaining notes are on the crystal's structure and ground state.", "The gap in r²SCAN is typically 20 to 30% too narrow, by our tests."], "caution": "Some of these results are doubtful; see the notes after them.", "values": {"host_band_gap_eV": 2.31, "stable_charges": [0, -1], "further_charges_may_be_stable": true, "transition_levels": [{"charges": "0/-1", "above_valence_band_eV": null, "below_conduction_band_eV": null}], "formation_energy_with_fermi_level_at_valence_band_top_eV": {"+3": null, "+2": null, "+1": null, "0": 1.66, "-1": 1.77}, "formation_energy_with_fermi_level_in_mid_gap_eV": 0.62, "growth_for_these_energies": {"favours_the_defect": "most", "chemical_potentials_from_elements_at_0_K_eV": {"Ti": -3.35, "Nb": -2.66}, "in_equilibrium_with": ["N₂ gas at 1000 K and 1 bar", "solid Mg₃N₂ from the Materials Project", "solid MgTiN₂ from the Materials Project"]}, "unpaired_electrons": {"0": 1, "-1": 0}}, "structure": {"cell": {"a": 9.485, "b": 6.153, "c": 5.7, "beta": 117.83}, "sites": [["Mg", "8f", 0.1649, 0.0806, 0.0772], ["Nb", "4e", 0, 0.4106, 0.25], ["N", "4e", 0, 0.0995, 0.25], ["N", "8f", 0.1563, 0.4303, 0.0736]], "relaxed_in": "r²SCAN", "starting_structure": "a calculated one from the Materials Project"}, "ground_state": {"method": "r²SCAN", "program": "our DFT code", "energy_above_hull_meV_per_atom": 0, "magnetic_order": "none"}, "notes_on_the_results": {"notes": ["Aligned by the mean electrostatic potential, HSE06's valence-band top lies 0.48 eV below r²SCAN's, and its conduction-band bottom 0.25 eV above r²SCAN's, whose gap is 1.58 eV with the supercell's settings. Unless it is said below, a deep level stays put while those edges move, so its depth changes by that edge's shift.", "The formation energies and levels are from single points in our DFT code with r²SCAN, at the same k-point, on the structures that VASP relaxed: the perfect cell's and the defect's at charges of +3, +2, +1, 0 and −1, and also as the trapped hole distorts it. The elements' energies are our DFT code's too, as the chemical potentials are. The structures, the spins and the orbitals that decide which states count are VASP's. So are r²SCAN's own gap and band edges above.", "At the level (0/−1) the hole is localised on and around one N (one with 4 Mg and 1 Ti neighbours), though it is at the point of spreading. Its energy is taken from the orbital that it empties, in the distorted cell with that orbital filled, since r²SCAN would spread it out, and moves with the valence-band top from r²SCAN to HSE06. In our tests holes that spread this far over their neighbours came out 0.2 to 0.3 eV too deep in a cell of the usual size. So this acceptor may really be shallow. It isn't known whether the defect can turn positive, since no starting structure put a second hole into the first one's distortion.", "At a charge of −1, it has 5 N at 1.88 to 2.16 Å, where Nb had 5 N at 1.91 to 2.15 Å. At a charge of 0 the defect has the localised hole. 34% of its orbital is on one N, with 24% in all on two more N nearby. The first N's bond to Ti, of 1.88 Å, lengthens by 0.06 Å, and its 4 bonds to Mg, of 2.09 to 2.17 Å, lengthen by between 0.04 and 0.08 Å.", "At a charge of +3 it or the atoms near it can rearrange, but the best such structure that was found didn't come out stable: it has 5 N at 1.88 to 2.08 Å, where Nb had 5 N at 1.91 to 2.15 Å, and lies 0.4 Å off the site, and 2 N atoms have moved 0.8 to 0.9 Å off their sites, and two N have formed a bond of 1.28 Å.", "These further numbers aren't settled. The distortion that traps the hole costs 0.71 eV, so that its light would peak at 1.48 eV.", "N₂ is taken as no richer than at 1000 K and 1 bar, and all else is at 0 K. With the Fermi level less than 0.53 eV below the conduction-band bottom its energy is below zero, so it would form until it had pushed the Fermi level back.", "With two or more holes, this defect may have a lower structure than the search found, since the atoms around it can then bond or move in more ways than were tried. So the values that this is likeliest to change aren't given, and the others are for the structures that were found."]}, "run_times": {"this_property": ["Our DFT code, r²SCAN single point (12 atoms, 60 k-points): 6 s on 4 vCPUs (Intel Xeon 6975P-C).", "Our DFT code, HSE06 single point with band energies (12 atoms, 60 k-points, bands at 5 k-points): 46 s on 16 vCPUs (AMD EPYC).", "Our DFT code, r²SCAN single point with band energies (12 atoms, 5×5×5 k-mesh, bands at 4 k-points): 9 s on 4 vCPUs (AMD EPYC).", "Our DFT code, r²SCAN DFPT Γ-point phonons, permittivity and Born charges with their ground state (12 atoms, 105 k-points, further k-points of its own for the field's response): 44 s on 16 vCPUs (Intel Xeon).", "pydefect, finite-size charge corrections, 24 runs: 2 to 4 s each on 4 vCPUs, summing to 63 s.", "Our DFT code, r²SCAN single point, 7 runs (72 atoms, 1 k-point): from 15 s (charged cell) to 32 s (spin-polarised) on 4 vCPUs (Intel Xeon), summing to 2.6 min.", "Our DFT code, r²SCAN single point with band energies (12 atoms, 5×5×5 k-mesh, bands at 16 k-points): 8 s on 4 vCPUs (Intel Xeon).", "Its runs, timed or not, include those on the perfect crystal, and any on an element, but not those behind its hull of competing phases."]}}